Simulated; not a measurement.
{"formula": "Rb2Pt3S4", "space_group": "Fmmm", "property": "point defect", "of": {"defect": "interstitial H"}, "method": {"name": "HSE06 supercell at one k-point, with the atoms held where r²SCAN+rVV10 left them after a search in PBEsol, and corrected for its size", "program": "VASP 6.6.1, with our DFT code for the band gap and the permittivities, and pydefect 0.10.1 for the correction"}, "notes": ["Charges from +1 to −1 were calculated, in a supercell of 54 atoms whose images lie 10.9 Å apart. There, at one mean-value k-point, away from Γ, VASP relaxed ten defect structures with PBEsol, and then, with r²SCAN+rVV10, the best at each charge that the defect held. A relaxation stops, often at its first step in the second functional, once it is predicted to gain under 4 meV more in the first or 8 meV in the second, and that gain is counted. One that runs out of steps may have up to 50 meV left. The size correction (after Kumagai and Oba) uses a static permittivity of 6.9 to 10.1 by axis.", "Only its likeliest places were calculated, so a lower one may have been missed. Only the nearest neighbours are listed, so longer bonds may be left out.", "The remaining notes are on the crystal's structure and ground state.", "The gap in r²SCAN+rVV10 is typically 20 to 30% too narrow, by our tests."], "caution": "Some of these results are doubtful; see the notes after them.", "structure": {"cell": {"a": 6.344, "b": 10.894, "c": 12.715}, "sites": [["Rb", "8i", 0, 0, 0.3479], ["Pt", "4a", 0, 0, 0], ["Pt", "8e", 0.25, 0.25, 0], ["S", "16m", 0, 0.1671, 0.1172]], "relaxed_in": "r²SCAN+rVV10", "starting_structure": "a measured one from the Crystallography Open Database"}, "values": {"host_band_gap_eV": 2.37, "stable_charges": [1, 0, -1], "transition_levels": [{"charges": "+1/0", "above_valence_band_eV": 1.62, "below_conduction_band_eV": 0.75}, {"charges": "0/-1", "above_valence_band_eV": 2.3, "below_conduction_band_eV": 0.07}]}, "ground_state": {"method": "r²SCAN+rVV10", "program": "our DFT code", "energy_above_hull_meV_per_atom": 16, "magnetic_order": "none"}, "notes_on_the_results": {"notes": ["VASP then ran HSE06 on three of the defect's structures and on the perfect cell, with the atoms held. Those are the states that were stable in r²SCAN or might become so, and the hybrid hasn't tested any other charge. The valence-band top is the perfect cell's highest level, moved by r²SCAN's step from its k-point to the true top, and the gap of 2.4 eV is HSE06's by our DFT code. These values leave out spin–orbit coupling, which narrows the ground state's gap by 0.02 eV.", "As the Fermi level rises through the gap, the defect's charge goes from +1 to 0, then −1. (+1/0) lies 1.62 eV above the valence-band top and 0.75 eV below the conduction-band bottom. (0/−1) lies 2.30 eV above the valence-band top and 0.07 eV below the conduction-band bottom.", "Counting from the valence-band top, the study from r²SCAN+rVV10's energies, in the same gap, has (+1/0) at 1.50 eV; (0/−1) at 2.28 eV.", "At a charge of +1, it has 2 Pt at 1.72 Å. At a charge of 0, with one unpaired electron and 52% of the atoms' spin on one Pt, it has 2 Pt at 1.64 to 1.76 Å. At a charge of −1, it has 4 S at 2.50 to 2.53 Å.", "The level (0/−1) lies so near the conduction-band bottom that the charge −1 may not be stable.", "Another form of this crystal is 1 meV per atom lower, so this one may be unstable to a distortion that this supercell can't hold."], "on_the_method": {"known_error": "This sort of defect wasn't checked systematically, but donors' levels deeper than 0.1 eV were 0.3 eV from measured ones on average, and anion vacancies' 0.5 eV."}}, "run_times": {"this_property": ["Our DFT code, r²SCAN single point, 2 runs (9 atoms): 6 s (45 k-points) and 10 s (180 k-points) on 4 vCPUs (AMD EPYC).", "Our DFT code, r²SCAN single point with band energies, 3 runs (9 atoms, 45 k-points): from 6 s (bands at 15 k-points) to 13 s (bands at 60 k-points) on 4 vCPUs (AMD EPYC), summing to 27 s.", "Our DFT code, HSE06 single point with band energies (9 atoms, 45 k-points, bands at 6 k-points): 73 s on 16 vCPUs (Intel Xeon).", "Our DFT code, r²SCAN single point with band energies (9 atoms, 5×5×5 k-mesh, bands at 4 k-points): 12 s on 4 vCPUs (Intel Xeon).", "Our DFT code, r²SCAN DFPT Γ-point phonons, permittivity and Born charges with their ground state (9 atoms, 105 k-points, further k-points of its own for the field's response): 27 s on 16 vCPUs (AMD EPYC).", "pydefect, finite-size charge corrections, 12 runs: 2 to 3 s each on 4 vCPUs (AMD EPYC), summing to 34 s.", "Its runs, timed or not, include those on the perfect crystal, and the semilocal search for the defect's structures."]}}